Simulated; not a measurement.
{"formula": "RhBi2", "space_group": "P-1", "property": "Seebeck coefficient against doping and temperature", "of": {"carriers": "holes"}, "method": {"name": "Boltzmann equation at a constant relaxation time, on r²SCAN's bands with spin–orbit coupling and without rVV10", "program": "The DFT code and BoltzTraP2 26.3.1", "known_error": "In our tests on six undoped semimetals at 300 K, it had the wrong sign in four, and missed the measured coefficients by 9 to 177 μV/K. In later tests with the DFT code on ScAs and WSi₂, whose bands overlap by over 1 eV, it had the right signs, and missed their small coefficients by up to 7 μV/K. Our only test on a doped crystal whose bands overlap by over 0.1 eV in r²SCAN was Cu₃SbSe₄, which is really a semiconductor, and there it missed measured coefficients by up to 340 μV/K."}, "notes": ["BoltzTraP2 interpolated the bands from 613 k-points that symmetry leaves distinct, and misses further points near the edges by about 9 meV.", "Each mass is that of one parabolic band with as many holes and the same conductivity or Seebeck coefficient. Those are of the holes alone, and count the undoped crystal's own among them.", "The values without an axis are for grains of all orientations side by side. In so low a symmetry the axes are the conductivity's principal ones, which are found anew at each doping and temperature.", "While one sign of carrier conducts, the coefficient depends on how the relaxation time changes with energy, and not on its length. The second set of values has scattering in proportion to the density of states, which in doped crystals missed measurements by more, nearly always falling short, and sometimes had the wrong sign. Among undoped semimetals it had the measured sign in CoSi, NbP, NbAs, TaAs and ScAs, but on r²SCAN's bands not in Fe₂VAl.", "Doping only moves the Fermi level in the static crystal's bands, which is crude at 10²¹ per cm³. Phonon drag and polarons are left out, and whether the crystal can be so doped or so heated isn't calculated.", "The remaining notes are on the crystal's structure and ground state.", "A real form can lie above another if it is made at high pressure or temperature. DFT can also misrank two forms, as r²SCAN puts rutile above anatase, and hcp Co above bcc."], "caution": "Some of these results are doubtful; see the notes after them.", "structure": {"cell": {"a": 6.799, "b": 7.055, "c": 7.086, "alpha": 104.74, "beta": 100.06, "gamma": 105.83}, "sites": [["Rh", "2i", 0.0423, 0.0385, 0.2149], ["Rh", "2i", 0.0436, 0.5959, 0.2177], ["Bi", "2i", 0.2186, 0.4349, 0.5116], ["Bi", "2i", 0.2378, 0.951, 0.5329], ["Bi", "2i", 0.2475, 0.8103, 0.9894], ["Bi", "2i", 0.2615, 0.3328, 0.0461]], "relaxed_in": "r²SCAN+rVV10", "starting_structure": "a measured one from the Crystallography Open Database"}, "values": {"net_doping_per_cm3": [1e+18, 1e+19, 1e+20, 1e+21], "seebeck_coefficient_microvolt_per_K": {"300 K": [4, 5, 8, 21], "600 K": [4, 5, 8, 31], "900 K": [4, 4, 7, 31]}, "seebeck_coefficient_with_scattering_by_density_of_states_microvolt_per_K": {"300 K": [-4, -4, -6, -11], "600 K": [-6, -6, -7, -14], "900 K": [-5, -5, -6, -12]}, "seebeck_coefficient_by_axis_microvolt_per_K": {"best conducting": {"300 K": [-10, -10, -9, 14], "600 K": [-20, -20, -19, 7], "900 K": [-26, -26, -25, -5]}, "second": {"300 K": [24, 25, 34, 27], "600 K": [46, 47, 55, 52], "900 K": [61, 62, 66, 67]}, "third": {"300 K": [20, 20, 19, 25], "600 K": [15, 15, 17, 42], "900 K": [1, 2, 6, 40]}}, "conductivity_over_relaxation_time_1e18_per_ohm_m_s": {"300 K": [42, 42, 42, 54], "600 K": [46, 46, 46, 54], "900 K": [51, 51, 51, 56]}, "conductivity_over_relaxation_time_by_axis_1e18_per_ohm_m_s": {"best conducting": {"300 K": [70, 70, 69, 68], "600 K": [73, 73, 72, 67], "900 K": [75, 75, 75, 69]}, "second": {"300 K": [30, 30, 32, 58], "600 K": [35, 35, 37, 58], "900 K": [42, 42, 43, 59]}, "third": {"300 K": [25, 26, 26, 37], "600 K": [30, 30, 31, 38], "900 K": [37, 37, 37, 41]}}, "undoped_seebeck_coefficient_microvolt_per_K": {"300 K": 4, "600 K": 4, "900 K": 4}, "undoped_seebeck_coefficient_with_scattering_by_density_of_states_microvolt_per_K": {"300 K": -4, "600 K": -6, "900 K": -5}, "undoped_seebeck_coefficient_by_axis_microvolt_per_K": {"best conducting": {"300 K": -10, "600 K": -20, "900 K": -26}, "second": {"300 K": 23, "600 K": 46, "900 K": 61}, "third": {"300 K": 20, "600 K": 15, "900 K": 1}}, "undoped_conductivity_over_relaxation_time_1e18_per_ohm_m_s": {"300 K": 42, "600 K": 46, "900 K": 51}, "undoped_conductivity_over_relaxation_time_by_axis_1e18_per_ohm_m_s": {"best conducting": {"300 K": 70, "600 K": 73, "900 K": 76}, "second": {"300 K": 30, "600 K": 35, "900 K": 42}, "third": {"300 K": 25, "600 K": 30, "900 K": 37}}, "undoped_carriers_of_each_sign_per_cm3": {"300 K": 3.2e+20, "600 K": 4.3e+20, "900 K": 6e+20}, "fermi_level_below_the_valence_band_top_eV": {"300 K": [0.16, 0.17, 0.18, 0.28], "600 K": [0.16, 0.16, 0.17, 0.27], "900 K": [0.16, 0.16, 0.17, 0.26]}, "conductivity_mass_in_electron_masses": {"300 K": [0.57, 0.57, 0.59, 0.78], "600 K": [0.68, 0.68, 0.69, 0.86], "900 K": [0.82, 0.82, 0.83, 0.97]}, "seebeck_mass_in_electron_masses": {"300 K": [1.3, 1.3, 1.3, 1.5], "600 K": [1.4, 1.4, 1.4, 1.5], "900 K": [1.5, 1.5, 1.5, 1.5]}, "highest_power_factor_over_relaxation_time_1e10_W_per_m_K2_s": {"300 K": 2.5, "600 K": 5.3, "900 K": 5.5}, "doping_at_that_power_factor_per_cm3": {"300 K": 1e+21, "600 K": 1e+21, "900 K": 1e+21}, "seebeck_coefficient_at_that_power_factor_microvolt_per_K": {"300 K": 21, "600 K": 31, "900 K": 31}, "overlap_of_these_bands_eV": 0.51}, "ground_state": {"method": "r²SCAN+rVV10", "program": "dft", "energy_above_hull_meV_per_atom": 20, "magnetic_order": "none"}, "notes_on_the_results": {"notes": ["The undoped crystal's own electrons and holes change the coefficient by 10 μV/K or more up to 10²¹ per cm³ at 300 K, up to 10²¹ at 600 K and up to 10²¹ at 900 K, and the second set's often at heavier doping and lower temperature too. Those values hang on the overlap, and on giving electrons and holes the same relaxation time. HSE06 gives these bands no gap.", "The bands have an overlap of 0.51 eV, against an overlap of 0.63 eV without spin–orbit coupling. A narrow gap or an overlap can change much with the method, and these results with it.", "Within 0.3 eV of their top, the valence bands have maxima at a point near k = (−0.35, 0.43, 0.25) (2 valleys), at a point near k = (0.17, 0.37, −0.4) (2 valleys, 0.11 eV lower) and at a point near k = (−0.43, 0.37, 0.27) (2 valleys, 0.25 eV lower). Here k is in the reciprocal axes of the conventional cell. Valleys with a barrier of under 15 meV between them count as one.", "If the real crystal has a gap, even HSE06 may leave it too narrow or closed, since the structure was relaxed without one, which can move the bonds that set it.", "The undoped values hang on the overlap, and the coefficient above all on the assumption that electrons and holes have the same relaxation time. At 300, 600 and 900 K the two sets disagree even in its sign, so the bands alone don't settle it.", "The highest power factor is sought among the dopings of 10¹⁷ to 10²¹ per cm³ that give the coefficient the carriers' own sign, and leave the Fermi level within 0.5 eV of the overlap. At 300, 600 and 900 K it is still rising at one of those limits. At 300, 600 and 900 K its coefficient is under 100 μV/K in size, so the carriers' own conduction of heat would leave a poor thermoelectric.", "The remaining notes are on the crystal's structure and ground state.", "The crystal lies 20 meV per atom above another structure of this formula, a measured one (COD 1540264) in space group P2_1/c."]}, "run_times": {"this_property": ["r²SCAN single point (12 atoms, 36 k-points): 13 s on 4 vCPUs (AMD EPYC).", "r²SCAN single point (12 atoms, 336 k-points): 24 s on 16 vCPUs (AMD EPYC).", "r²SCAN single point with band energies, 3 runs (12 atoms, 180 k-points): from 17 s (bands at 44 k-points) to 31 s (bands at 388 k-points) on 16 vCPUs (AMD EPYC), summing to 67 s.", "r²SCAN+SOC single point with band energies, 5 runs (12 atoms, 180 k-points): from 87 s (bands at 76 k-points) to 1.9 min (bands at 151 k-points) on 16 vCPUs (AMD EPYC), summing to 8.5 min.", "BoltzTraP2, band interpolation and Boltzmann transport (12 atoms, 13 bands, 613 irreducible k-points): 11 s on 4 vCPUs (AMD EPYC).", "BoltzTraP2, band interpolation and search for valleys (12 atoms, 13 bands, 613 irreducible k-points): 6 s on 4 vCPUs (AMD EPYC).", "Together these used 2.7 vCPU-hours."]}}